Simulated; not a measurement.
{"formula": "BaTm2CuO5", "space_group": "Pnma", "property": "the electronic and static permittivities, Born charges and optical vibrations at Γ", "method": {"name": "the dielectric response, starting from the crystal as relaxed in r²SCAN+rVV10", "program": "our DFT code", "run_in": "r²SCAN+rVV10, with HSE06's ε∞", "as_run": ["Our DFT code calculated the vibrations at Γ and the Born charges in r²SCAN+rVV10, from the forces and the Berry phases with atoms moved, for the relaxed crystal, in its magnetic order and averaged over that order's domains. Perturbation theory here doesn't take that functional with spin, so the electronic permittivity is HSE06's, on the same structure. In our tests HSE06's electronic permittivity was 5% below the measured one in MnO, and 7 to 25% below PBEsol+U's in four oxides."], "by_quantity": ["birefringence: HSE06, on the structure from r²SCAN+rVV10, of the electrons alone, at long wavelengths; in size", "electronic permittivity: HSE06, on the structure from r²SCAN+rVV10", "refractive index: HSE06, on the structure from r²SCAN+rVV10, of the electrons alone, at long wavelengths"], "in_general": "Perturbation theory gives the electronic permittivity and, except in most magnets, the Born charges. Where it can't take the ground state's functional, another stands in. Harmonic vibrations give the ions' part. Against measurements, r²SCAN's electronic permittivity was typically 5% off (HSE06's 2%), at worst 31% high or 66% low, and the top frequency 3%. Across 120 crystals, r²SCAN's static permittivity was typically 4% off below 20, and 21% above. Our DFT code gives the electrons' response and force constants. A repeat uses VASP. Our own scripts take slopes where runs give only forces or Berry phases, impose symmetry and sum rules, find the modes, and apply Gonze and Lee's formulas.", "caveats": ["Our PAW files hold the 4f electrons of Tm in the core, as those of a trivalent ion, so its 4f moments and levels are left out unless a method treats that shell by name."]}, "notes": ["Our DFT code calculated the vibrations at Γ and the Born charges in r²SCAN+rVV10, from the forces and the Berry phases with atoms moved, for the relaxed crystal, in its magnetic order and averaged over that order's domains. Perturbation theory here doesn't take that functional with spin, so the electronic permittivity is HSE06's, on the same structure. In our tests HSE06's electronic permittivity was 5% below the measured one in MnO, and 7 to 25% below PBEsol+U's in four oxides."], "structure": {"cell": {"a": 11.968, "b": 5.576, "c": 7.003}, "sites": [["Ba", "4c", 0.0955, 0.25, 0.0706], ["Tm", "4c", 0.2118, 0.25, 0.6171], ["Tm", "4c", 0.4256, 0.25, 0.8985], ["Cu", "4c", 0.3393, 0.25, 0.2854], ["O", "4c", 0.3982, 0.25, 0.5848], ["O", "8d", 0.0671, 0.5046, 0.6639], ["O", "8d", 0.2273, 0.0027, 0.3591]], "relaxed_in": "r²SCAN+rVV10", "starting_structure": "a calculated one from the Materials Project"}, "values": {"electronic_permittivity": "4.2 (in HSE06, on the structure from r²SCAN+rVV10)", "static_permittivity": 15.9, "refractive_index": "2.049 (in HSE06, on the structure from r²SCAN+rVV10)", "birefringence": "0.054 (in HSE06, on the structure from r²SCAN+rVV10)", "lowest_optical_vibration_at_Γ_in_cm⁻¹": "66 (in r²SCAN+rVV10)", "highest_vibration_at_Γ_without_the_longitudinal_shift_in_cm⁻¹": "626 (in r²SCAN+rVV10)", "highest_vibration_at_Γ_with_the_longitudinal_shift_in_cm⁻¹": 632}, "notes_on_the_results": {"notes": ["Electronic permittivity ε∞, with the ions held: 4.28 along a, 4.26 along b and 4.05 along c, with a mean of 4.20. Well below the gap and above the vibrations, the mean gives a refractive index of 2.049, and the birefringence is 0.054.", "Born charges in e, as means over directions, with their range over an element's sites: Ba +2.80, Tm +3.64 to +4.04, Cu +1.60, O −2.61 to −2.35.", "Static permittivity, with the ions free and the cell held: 15.1 along a, 15.8 along b and 16.7 along c, with a mean of 15.9. Of the 11.7 that the ions add to the mean, 1.99 comes from the vibration at 281 cm⁻¹ (kinetic energy 84% O and 12% Tm), 1.36 from that at 213 cm⁻¹ (40% Cu, 40% O and 20% Tm) and 1.19 from that at 307 cm⁻¹ (84% O). The lowest vibration that adds 0.1 or more is at 105 cm⁻¹ (72% Ba and 18% Tm), and adds 1.07. The polar vibrations' mean frequency, weighted by what each adds and taken over inverse squares, is 193 cm⁻¹.", "Optical vibrations at Γ, without the longitudinal shift, run from 66 to 626 cm⁻¹, and number 105. The lowest one's kinetic energy is 58% Tm, 19% Ba and 13% O, and the highest one's 100% O. With the field that a long polar wave brings, the highest frequency in any direction is 632 cm⁻¹.", "For comparison, the crystal was relaxed again and calculated wholly in PBEsol, with a U of 7 eV on Cu, without dispersion forces. Its volume there is 0.1% smaller. That gives a mean electronic permittivity of 5.20 and a static one of 18.6, with the lowest vibration at 64 cm⁻¹."]}, "run_times": {"this_calculation": ["Our DFT code, r²SCAN+rVV10 finite-difference Γ-point phonons with their ground state (72 atoms, 16 k-points, spin-polarised): 7.1 h on 16 vCPUs (AMD EPYC).", "Our DFT code, r²SCAN+rVV10 single point with Berry-phase polarisation, 55 runs (72 atoms, 48 k-points, spin-polarised): 9.3 to 71 min each on 16 vCPUs, summing to 29 h.", "Our DFT code, HSE06 single point (72 atoms, 8 k-points, spin-polarised): 4.1 h on 16 vCPUs (Intel Xeon).", "Our DFT code, HSE06 DFPT permittivity and Born charges with their ground state (72 atoms, 8 k-points, spin-polarised): 5.7 h on 32 vCPUs (AMD EPYC).", "Our DFT code, PBEsol+U single point, 3 runs (72 atoms, spin-polarised): from 61 s (16 k-points) to 5.1 min (48 k-points) on 16 vCPUs, summing to 8.8 min.", "Our DFT code, PBEsol+U search for the lowest filling of the orbitals (72 atoms, 4 k-points, spin-polarised, light settings): 69 s on 4 vCPUs (AMD EPYC).", "Our DFT code, PBEsol+U relaxation (72 atoms, 16 k-points, spin-polarised, 7 steps): 7.9 min on 16 vCPUs (AMD EPYC).", "Our DFT code, PBEsol+U single point with band energies (72 atoms, 48 k-points, bands at 55 k-points, spin-polarised): 3.3 min on 32 vCPUs (AMD EPYC).", "Our DFT code, PBEsol+U single point with band energies, 2 runs (72 atoms, 48 k-points, spin-polarised): 4.5 min (bands at 31 k-points) and 7.3 min (bands at 23 k-points) on 16 vCPUs (AMD EPYC).", "Our DFT code, PBEsol+U DFPT Γ-point phonons, permittivity and Born charges with their ground state (72 atoms, 16 k-points, 128-point k-mesh for the field's response in a reduced basis, spin-polarised): 3.2 h on 32 vCPUs (AMD EPYC).", "Together these used 940 vCPU-hours."]}}